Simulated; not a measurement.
{"material": "amorphous AlLaO₃ on 4H-SiC", "family": "amorphous insulators on GaN and silicon carbide", "design": {"channel": "4H-SiC", "host": "La", "guest": "Al", "share": 0.5, "nitrogen": 0}, "what": "one periodic stack of amorphous AlLaO₃ and 4H-SiC(0001), with two interfaces", "formula": "Al20La20C120H24O72Si120", "method": "Quenched from the melt with the learned potential PET-MAD, and partly relaxed in r²SCAN with the channel's inner planes held. The barriers use this stack's line-up, HSE06 edges for the channel, and dielectric-dependent PBE0 edges for the vibrating glass. The channel is two mirrored halves, whose backs are capped with hydrogen and face each other across a gap.", "check_against_measurements": {"summary": "Barriers for holes were compared with 18 photoemission values from three groups, mostly of simple oxides on GaN. A change of insulator within one group's values was 0.63 eV off, against 1.03 eV for predicting no change, but among the metal oxides alone it was hardly better than predicting no change. Barriers for electrons failed the same check (1.6 eV off, no better than no change), and oxynitrides, the interface's own dipole and the other properties are unchecked.", "properties": {"barrier for holes": {"bar": "missed, with an error in a change of 0.63 eV, where 0.5 was allowed and predicting no change gives 1.03", "least_change_taken_as_resolved": "0.65 eV"}}, "failed": {"barrier for electrons": "an error in a change of 1.63 eV, against a bar of 0.50 and 1.60 for predicting no change"}}, "caveats": ["The hybrid's gaps of these glasses can miss those of real films by about 2 eV either way. Silica's is 9.9 eV against a measured 8.9 (Afanas'ev and Stesmans, 2000), and MgO's barriers on GaN are 2.3 eV for holes and 0.1 for electrons, against a measured 1.2 and 2.8 (Supardan and colleagues, 2019)."], "caution": "Some of these results are doubtful; see the notes after them.", "against_photoemission": "This very pair wasn't compared. In the check's Al₂O₃ on 4H-SiC, the insulator's conduction edge over the channel's valence edge is 0.82 eV below one group's measured value, and the barrier for holes is 0.71 eV above one group's measured value. In the check's Al₂Hf₂O₇ on 4H-SiC, the insulator's conduction edge over the channel's valence edge is 0.24 eV below one group's measured value, and the barrier for holes is 1.01 eV above one group's measured value. This design may miss by another amount.", "quench_ps": 14.1, "barriers_ev": {"electrons": 0.756, "holes": 2.252}, "r2scan_gap_at_one_k_point_ev": 2.764, "largest_force_left_ev_angstrom": 0.213, "structure_from_learned_potential": {"lattice_angstrom": [[9.228, 5.328, 0.0], [-9.228, 5.328, 0.0], [0.0, 0.0, 45.191]], "sites_fractional": [["Si", 0.0028, 0.5022, 0.6058], ["Si", 0.164, 0.8337, 0.6068], ["Si", 0.0022, 0.0066, 0.6091], ["Si", 0.1681, 0.3415, 0.6074], ["Si", 0.3375, 0.673, 0.6053], ["Si", 0.3365, 0.1679, 0.6079], ["Si", 0.5008, 0.5061, 0.6078], ["Si", 0.6673, 0.8329, 0.6079], ["Si", 0.5051, 0.0068, 0.6058], ["Si", 0.6693, 0.34, 0.6038], ["Si", 0.8378, 0.6689, 0.607], ["Si", 0.8343, 0.1696, 0.6052], ["C", 0.1685, 0.6696, 0.5923], ["C", 0.3339, 0.0002, 0.5933], ["C", 0.1695, 0.1723, 0.5945], ["C", 0.3354, 0.5045, 0.5926], ["C", 0.5041, 0.8386, 0.5928], ["C", 0.4998, 0.3379, 0.5931], ["C", 0.6694, 0.6683, 0.5934], ["C", 0.8337, 0.0012, 0.5937], ["C", 0.669, 0.1714, 0.5913], ["C", 0.8379, 0.5042, 0.5917], ["C", 0.0009, 0.839, 0.5934], ["C", 0.001, 0.3354, 0.5924], ["Si", 0.1669, 0.6672, 0.5505], ["Si", 0.333, 0.9998, 0.551], ["Si", 0.167, 0.1676, 0.5517], ["Si", 0.3337, 0.5003, 0.5507], ["Si", 0.5008, 0.8342, 0.5507], ["Si", 0.4993, 0.3343, 0.5509], ["Si", 0.6672, 0.6669, 0.5512], ["Si", 0.8334, 0.9996, 0.5512], ["Si", 0.667, 0.1672, 0.55], ["Si", 0.8344, 0.501, 0.5503], ["Si", 1.0, 0.8347, 0.5512], ["Si", 0.0002, 0.3336, 0.5505], ["C", 0.1667, 0.5, 0.5369], ["C", 0.3333, 0.8333, 0.5369], ["C", 0.1667, 1.0, 0.5369], ["C", 0.3333, 0.3333, 0.5369], ["C", 0.5, 0.6667, 0.5369], ["C", 0.5, 0.1667, 0.5369], ["C", 0.6667, 0.5, 0.5369], ["C", 0.8333, 0.8333, 0.5369], ["C", 0.6667, 1.0, 0.5369], ["C", 0.8333, 0.3333, 0.5369], ["C", 0.0, 0.6667, 0.5369], ["C", 0.0, 0.1667, 0.5369], ["Si", 0.1667, 0.5, 0.495], ["Si", 0.3333, 0.8333, 0.495], ["Si", 0.1667, 1.0, 0.495], ["Si", 0.3333, 0.3333, 0.495], ["Si", 0.5, 0.6667, 0.495], ["Si", 0.5, 0.1667, 0.495], ["Si", 0.6667, 0.5, 0.495], ["Si", 0.8333, 0.8333, 0.495], ["Si", 0.6667, 1.0, 0.495], ["Si", 0.8333, 0.3333, 0.495], ["Si", 0.0, 0.6667, 0.495], ["Si", 0.0, 0.1667, 0.495], ["C", 0.1667, 0.6667, 0.481], ["C", 0.3333, 0.0, 0.481], ["C", 0.1667, 0.1667, 0.481], ["C", 0.3333, 0.5, 0.481], ["C", 0.5, 0.8333, 0.481], ["C", 0.5, 0.3333, 0.481], ["C", 0.6667, 0.6667, 0.481], ["C", 0.8333, 0.0, 0.481], ["C", 0.6667, 0.1667, 0.481], ["C", 0.8333, 0.5, 0.481], ["C", 0.0, 0.8333, 0.481], ["C", 0.0, 0.3333, 0.481], ["Si", 0.1667, 0.6667, 0.4393], ["Si", 0.3333, 0.0, 0.4393], ["Si", 0.1667, 0.1667, 0.4393], ["Si", 0.3333, 0.5, 0.4393], ["Si", 0.5, 0.8333, 0.4393], ["Si", 0.5, 0.3333, 0.4393], ["Si", 0.6667, 0.6667, 0.4393], ["Si", 0.8333, 0.0, 0.4393], ["Si", 0.6667, 0.1667, 0.4393], ["Si", 0.8333, 0.5, 0.4393], ["Si", 0.0, 0.8333, 0.4393], ["Si", 0.0, 0.3333, 0.4393], ["C", 1.0, 0.5, 0.4255], ["C", 0.1667, 0.8333, 0.4255], ["C", 0.0, 0.0, 0.4255], ["C", 0.1667, 0.3333, 0.4255], ["C", 0.3333, 0.6667, 0.4255], ["C", 0.3333, 0.1667, 0.4255], ["C", 0.5, 0.5, 0.4255], ["C", 0.6667, 0.8333, 0.4255], ["C", 0.5, 1.0, 0.4255], ["C", 0.6667, 0.3333, 0.4255], ["C", 0.8333, 0.6667, 0.4255], ["C", 0.8333, 0.1667, 0.4255], ["Si", 1.0, 0.5, 0.3835], ["Si", 0.1667, 0.8333, 0.3835], ["Si", 0.0, 0.0, 0.3835], ["Si", 0.1667, 0.3333, 0.3835], ["Si", 0.3333, 0.6667, 0.3835], ["Si", 0.3333, 0.1667, 0.3835], ["Si", 0.5, 0.5, 0.3835], ["Si", 0.6667, 0.8333, 0.3835], ["Si", 0.5, 1.0, 0.3835], ["Si", 0.6667, 0.3333, 0.3835], ["Si", 0.8333, 0.6667, 0.3835], ["Si", 0.8333, 0.1667, 0.3835], ["C", 0.1667, 0.6667, 0.3696], ["C", 0.3333, 0.0, 0.3696], ["C", 0.1667, 0.1667, 0.3696], ["C", 0.3333, 0.5, 0.3696], ["C", 0.5, 0.8333, 0.3696], ["C", 0.5, 0.3333, 0.3696], ["C", 0.6667, 0.6667, 0.3696], ["C", 0.8333, 0.0, 0.3696], ["C", 0.6667, 0.1667, 0.3696], ["C", 0.8333, 0.5, 0.3696], ["C", 0.0, 0.8333, 0.3696], ["C", 0.0, 0.3333, 0.3696], ["H", 0.1667, 0.6667, 0.3459], ["H", 0.3333, 0.0, 0.3459], ["H", 0.1667, 0.1667, 0.3459], ["H", 0.3333, 0.5, 0.3459], ["H", 0.5, 0.8333, 0.3459], ["H", 0.5, 0.3333, 0.3459], ["H", 0.6667, 0.6667, 0.3459], ["H", 0.8333, 0.0, 0.3459], ["H", 0.6667, 0.1667, 0.3459], ["H", 0.8333, 0.5, 0.3459], ["H", 0.0, 0.8333, 0.3459], ["H", 0.0, 0.3333, 0.3459], ["Si", 0.9937, 0.499, 0.9987], ["Si", 0.1702, 0.8351, 0.9986], ["Si", 0.9997, 0.0, 0.0008], ["Si", 0.1644, 0.3328, 0.9991], ["Si", 0.3384, 0.6643, 0.9991], ["Si", 0.3292, 0.162, 0.0016], ["Si", 0.498, 0.4936, 0.0014], ["Si", 0.6682, 0.8334, 0.9978], ["Si", 0.4954, 0.999, 0.0003], ["Si", 0.6636, 0.3342, 0.0009], ["Si", 0.8358, 0.6666, 0.9998], ["Si", 0.8328, 0.1666, 0.0015], ["C", 0.1669, 0.6651, 0.0116], ["C", 0.3306, 0.9975, 0.0149], ["C", 0.165, 0.1672, 0.0141], ["C", 0.332, 0.4968, 0.0137], ["C", 0.5016, 0.8337, 0.0129], ["C", 0.4969, 0.3284, 0.0152], ["C", 0.6666, 0.6657, 0.0128], ["C", 0.8322, 0.9986, 0.014], ["C", 0.6649, 0.1665, 0.0134], ["C", 0.8311, 0.4993, 0.0144], ["C", 0.0022, 0.8337, 0.0131], ["C", 0.9995, 0.3356, 0.0136], ["Si", 0.1668, 0.6664, 0.0548], ["Si", 0.3325, 0.9991, 0.0562], ["Si", 0.1663, 0.1671, 0.0559], ["Si", 0.3327, 0.4993, 0.0557], ["Si", 0.5005, 0.8333, 0.0552], ["Si", 0.4996, 0.3325, 0.0564], ["Si", 0.6668, 0.6669, 0.0553], ["Si", 0.8327, 0.9993, 0.0558], ["Si", 0.6663, 0.1666, 0.0557], ["Si", 0.833, 0.4999, 0.0559], ["Si", 0.0007, 0.8335, 0.0555], ["Si", 0.0003, 0.3343, 0.0556], ["C", 0.1667, 0.5, 0.0695], ["C", 0.3333, 0.8333, 0.0695], ["C", 0.1667, 1.0, 0.0695], ["C", 0.3333, 0.3333, 0.0695], ["C", 0.5, 0.6667, 0.0695], ["C", 0.5, 0.1667, 0.0695], ["C", 0.6667, 0.5, 0.0695], ["C", 0.8333, 0.8333, 0.0695], ["C", 0.6667, 1.0, 0.0695], ["C", 0.8333, 0.3333, 0.0695], ["C", 0.0, 0.6667, 0.0695], ["C", 0.0, 0.1667, 0.0695], ["Si", 0.1667, 0.5, 0.1114], ["Si", 0.3333, 0.8333, 0.1114], ["Si", 0.1667, 1.0, 0.1114], ["Si", 0.3333, 0.3333, 0.1114], ["Si", 0.5, 0.6667, 0.1114], ["Si", 0.5, 0.1667, 0.1114], ["Si", 0.6667, 0.5, 0.1114], ["Si", 0.8333, 0.8333, 0.1114], ["Si", 0.6667, 1.0, 0.1114], ["Si", 0.8333, 0.3333, 0.1114], ["Si", 0.0, 0.6667, 0.1114], ["Si", 0.0, 0.1667, 0.1114], ["C", 0.1667, 0.6667, 0.1254], ["C", 0.3333, 0.0, 0.1254], ["C", 0.1667, 0.1667, 0.1254], ["C", 0.3333, 0.5, 0.1254], ["C", 0.5, 0.8333, 0.1254], ["C", 0.5, 0.3333, 0.1254], ["C", 0.6667, 0.6667, 0.1254], ["C", 0.8333, 0.0, 0.1254], ["C", 0.6667, 0.1667, 0.1254], ["C", 0.8333, 0.5, 0.1254], ["C", 0.0, 0.8333, 0.1254], ["C", 0.0, 0.3333, 0.1254], ["Si", 0.1667, 0.6667, 0.1672], ["Si", 0.3333, 0.0, 0.1672], ["Si", 0.1667, 0.1667, 0.1672], ["Si", 0.3333, 0.5, 0.1672], ["Si", 0.5, 0.8333, 0.1672], ["Si", 0.5, 0.3333, 0.1672], ["Si", 0.6667, 0.6667, 0.1672], ["Si", 0.8333, 0.0, 0.1672], ["Si", 0.6667, 0.1667, 0.1672], ["Si", 0.8333, 0.5, 0.1672], ["Si", 0.0, 0.8333, 0.1672], ["Si", 0.0, 0.3333, 0.1672], ["C", 1.0, 0.5, 0.181], ["C", 0.1667, 0.8333, 0.181], ["C", 0.0, 0.0, 0.181], ["C", 0.1667, 0.3333, 0.181], ["C", 0.3333, 0.6667, 0.181], ["C", 0.3333, 0.1667, 0.181], ["C", 0.5, 0.5, 0.181], ["C", 0.6667, 0.8333, 0.181], ["C", 0.5, 1.0, 0.181], ["C", 0.6667, 0.3333, 0.181], ["C", 0.8333, 0.6667, 0.181], ["C", 0.8333, 0.1667, 0.181], ["Si", 1.0, 0.5, 0.2229], ["Si", 0.1667, 0.8333, 0.2229], ["Si", 0.0, 0.0, 0.2229], ["Si", 0.1667, 0.3333, 0.2229], ["Si", 0.3333, 0.6667, 0.2229], ["Si", 0.3333, 0.1667, 0.2229], ["Si", 0.5, 0.5, 0.2229], ["Si", 0.6667, 0.8333, 0.2229], ["Si", 0.5, 1.0, 0.2229], ["Si", 0.6667, 0.3333, 0.2229], ["Si", 0.8333, 0.6667, 0.2229], ["Si", 0.8333, 0.1667, 0.2229], ["C", 0.1667, 0.6667, 0.2368], ["C", 0.3333, 0.0, 0.2368], ["C", 0.1667, 0.1667, 0.2368], ["C", 0.3333, 0.5, 0.2368], ["C", 0.5, 0.8333, 0.2368], ["C", 0.5, 0.3333, 0.2368], ["C", 0.6667, 0.6667, 0.2368], ["C", 0.8333, 0.0, 0.2368], ["C", 0.6667, 0.1667, 0.2368], ["C", 0.8333, 0.5, 0.2368], ["C", 0.0, 0.8333, 0.2368], ["C", 0.0, 0.3333, 0.2368], ["H", 0.1667, 0.6667, 0.2605], ["H", 0.3333, 0.0, 0.2605], ["H", 0.1667, 0.1667, 0.2605], ["H", 0.3333, 0.5, 0.2605], ["H", 0.5, 0.8333, 0.2605], ["H", 0.5, 0.3333, 0.2605], ["H", 0.6667, 0.6667, 0.2605], ["H", 0.8333, 0.0, 0.2605], ["H", 0.6667, 0.1667, 0.2605], ["H", 0.8333, 0.5, 0.2605], ["H", 0.0, 0.8333, 0.2605], ["H", 0.0, 0.3333, 0.2605], ["O", 0.0035, 0.6282, 0.7589], ["Al", 0.3361, 0.0041, 0.9379], ["O", 0.1902, 0.9726, 0.9113], ["O", 0.4635, 0.3013, 0.7929], ["O", 0.0399, 0.6371, 0.8901], ["La", 0.5923, 0.3541, 0.8817], ["O", 0.6171, 0.8449, 0.8101], ["O", 0.1875, 0.8496, 0.9618], ["O", 0.655, 0.8186, 0.644], ["La", 0.0582, 0.3905, 0.8056], ["O", 0.9241, 0.2582, 0.7608], ["O", 0.877, 0.7496, 0.7988], ["La", 0.336, 0.9222, 0.6799], ["O", 0.3214, 0.5336, 0.6901], ["Al", 0.9845, 0.7002, 0.8578], ["O", 0.6102, 0.1924, 0.7589], ["O", 0.6098, 0.6644, 0.7], ["Al", 0.507, 0.0579, 0.8479], ["Al", 0.4606, 0.3093, 0.9444], ["O", 0.0294, 0.1949, 0.7073], ["O", 0.8966, 0.6226, 0.6964], ["O", 0.2404, 0.9348, 0.7944], ["La", 0.8079, 0.3807, 0.7349], ["O", 0.8872, 0.7959, 0.8687], ["Al", 0.6783, 0.1935, 0.6565], ["O", 0.4075, 0.3763, 0.9125], ["O", 0.441, 0.3098, 0.7113], ["La", 0.534, 0.64, 0.9277], ["O", 0.105, 0.1045, 0.763], ["La", 0.331, 0.0739, 0.7492], ["O", 0.397, 0.8864, 0.9126], ["O", 0.8419, 0.1668, 0.9651], ["Al", 0.0684, 0.2333, 0.7453], ["O", 0.4864, 0.5636, 0.798], ["Al", 0.9186, 0.4509, 0.8799], ["O", 0.4892, 0.4671, 0.9656], ["O", 0.3303, 0.1559, 0.9651], ["La", 0.8433, 0.0761, 0.8643], ["O", 0.2237, 0.329, 0.8228], ["O", 0.1962, 0.0081, 0.7048], ["O", 0.1462, 0.815, 0.643], ["Al", 0.5914, 0.7978, 0.7208], ["O", 0.8218, 0.1727, 0.642], ["Al", 0.6158, 0.2758, 0.7932], ["O", 0.6028, 0.1369, 0.8158], ["La", 0.7209, 0.0452, 0.7783], ["O", 0.4849, 0.7241, 0.7526], ["La", 0.4639, 0.4754, 0.7449], ["La", 0.1869, 0.6548, 0.9307], ["Al", 0.8036, 0.4922, 0.9423], ["O", 0.6491, 0.1186, 0.8744], ["O", 0.9327, 0.1033, 0.9131], ["O", 0.1485, 0.8709, 0.8494], ["La", 0.6842, 0.6987, 0.8379], ["O", 0.5209, 0.8414, 0.6905], ["O", 0.3948, 0.8646, 0.8476], ["Al", 0.1918, 0.5311, 0.6635], ["O", 0.4807, 0.0061, 0.9646], ["O", 0.8184, 0.5106, 0.8573], ["La", 0.8339, 0.018, 0.6792], ["O", 0.9997, 0.0212, 0.6453], ["O", 0.1658, 0.3665, 0.6434], ["O", 0.5009, 0.5221, 0.6445], ["O", 0.8513, 0.6634, 0.9637], ["O", 0.9711, 0.5016, 0.9623], ["Al", 0.2359, 0.8025, 0.8198], ["Al", 0.461, 0.7118, 0.792], ["O", 0.7042, 0.2307, 0.6935], ["La", 0.6522, 0.4827, 0.6793], ["O", 0.352, 0.6537, 0.9633], ["O", 0.3438, 0.1598, 0.6436], ["O", 0.3449, 0.8849, 0.7314], ["O", 0.9991, 0.0107, 0.9642], ["O", 0.7932, 0.4243, 0.7937], ["Al", 0.0059, 0.6567, 0.6636], ["O", 0.9088, 0.1217, 0.8153], ["Al", 0.9216, 0.6106, 0.7944], ["O", 0.4846, 0.1792, 0.922], ["Al", 0.9917, 0.1617, 0.9488], ["O", 0.6738, 0.3392, 0.6402], ["O", 0.7158, 0.5633, 0.9172], ["Al", 0.2215, 0.0225, 0.8736], ["O", 0.3311, 0.6164, 0.8932], ["La", 0.084, 0.0209, 0.8114], ["O", 0.3432, 0.6744, 0.6421], ["O", 0.3977, 0.1306, 0.8592], ["Al", 0.4361, 0.8035, 0.8816], ["Al", 0.4915, 0.6771, 0.6681], ["O", 0.5273, 0.0319, 0.6422], ["O", 0.8506, 0.6538, 0.6428], ["La", 0.9381, 0.8451, 0.9223], ["La", 0.2356, 0.2271, 0.6795], ["O", 0.7093, 0.5409, 0.7417], ["O", 0.9966, 0.3539, 0.864], ["O", 0.2084, 0.4111, 0.7565], ["O", 0.6741, 0.8317, 0.9615], ["La", 0.6599, 0.1039, 0.9273], ["O", 0.8131, 0.3742, 0.9125], ["O", 0.6573, 0.3471, 0.9639], ["O", 0.1511, 0.6504, 0.6865], ["O", 0.145, 0.3174, 0.9626], ["La", 0.8991, 0.7642, 0.7358], ["La", 0.2262, 0.6476, 0.7368], ["O", 0.6151, 0.8256, 0.8818], ["O", 0.4856, 0.4585, 0.8514], ["O", 0.0183, 0.5124, 0.6426], ["O", 0.0489, 0.6399, 0.8233], ["La", 0.2359, 0.358, 0.8772], ["Al", 0.4073, 0.3966, 0.816], ["O", 0.122, 0.11, 0.8643], ["O", 0.2895, 0.6876, 0.798], ["O", 0.7668, 0.9224, 0.7321]]}, "structure_after_r2scan": {"lattice_angstrom": [[9.228, 5.328, 0.0], [-9.228, 5.328, 0.0], [0.0, 0.0, 45.191]], "sites_fractional": [["Si", 0.0021, 0.4997, 0.6055], ["Si", 0.1634, 0.8313, 0.6067], ["Si", 0.0014, 0.0041, 0.6089], ["Si", 0.1678, 0.3391, 0.6071], ["Si", 0.3369, 0.6705, 0.6051], ["Si", 0.3365, 0.1664, 0.6078], ["Si", 0.5009, 0.5039, 0.6074], ["Si", 0.6667, 0.8305, 0.6074], ["Si", 0.504, 0.0041, 0.6056], ["Si", 0.6689, 0.3376, 0.6036], ["Si", 0.8371, 0.6663, 0.6068], ["Si", 0.8338, 0.1674, 0.6052], ["C", 0.1682, 0.6676, 0.5922], ["C", 0.3331, 0.9983, 0.5933], ["C", 0.1691, 0.1702, 0.5943], ["C", 0.3352, 0.5026, 0.5924], ["C", 0.5033, 0.8364, 0.5926], ["C", 0.5, 0.3361, 0.5929], ["C", 0.6694, 0.6665, 0.5931], ["C", 0.8333, 0.9995, 0.5935], ["C", 0.6684, 0.1693, 0.5911], ["C", 0.8373, 0.502, 0.5915], ["C", 0.0004, 0.8369, 0.5933], ["C", 0.0004, 0.3332, 0.5922], ["Si", 0.167, 0.6669, 0.5506], ["Si", 0.3328, 0.9992, 0.5511], ["Si", 0.167, 0.1672, 0.5517], ["Si", 0.3337, 0.5, 0.5508], ["Si", 0.5006, 0.8339, 0.5507], ["Si", 0.4993, 0.3341, 0.5509], ["Si", 0.6673, 0.6665, 0.5512], ["Si", 0.8333, 0.9993, 0.5512], ["Si", 0.6669, 0.1668, 0.55], ["Si", 0.8343, 0.5006, 0.5503], ["Si", 0.9998, 0.8343, 0.5513], ["Si", 0.0, 0.3332, 0.5506], ["C", 0.1667, 0.5, 0.5369], ["C", 0.3333, 0.8333, 0.5369], ["C", 0.1667, 1.0, 0.5369], ["C", 0.3333, 0.3333, 0.5369], ["C", 0.5, 0.6667, 0.5369], ["C", 0.5, 0.1667, 0.5369], ["C", 0.6667, 0.5, 0.5369], ["C", 0.8333, 0.8333, 0.5369], ["C", 0.6667, 1.0, 0.5369], ["C", 0.8333, 0.3333, 0.5369], ["C", 0.0, 0.6667, 0.5369], ["C", 0.0, 0.1667, 0.5369], ["Si", 0.1667, 0.5, 0.495], ["Si", 0.3333, 0.8333, 0.495], ["Si", 0.1667, 1.0, 0.495], ["Si", 0.3333, 0.3333, 0.495], ["Si", 0.5, 0.6667, 0.495], ["Si", 0.5, 0.1667, 0.495], ["Si", 0.6667, 0.5, 0.495], ["Si", 0.8333, 0.8333, 0.495], ["Si", 0.6667, 1.0, 0.495], ["Si", 0.8333, 0.3333, 0.495], ["Si", 0.0, 0.6667, 0.495], ["Si", 0.0, 0.1667, 0.495], ["C", 0.1667, 0.6667, 0.481], ["C", 0.3333, 0.0, 0.481], ["C", 0.1667, 0.1667, 0.481], ["C", 0.3333, 0.5, 0.481], ["C", 0.5, 0.8333, 0.481], ["C", 0.5, 0.3333, 0.481], ["C", 0.6667, 0.6667, 0.481], ["C", 0.8333, 0.0, 0.481], ["C", 0.6667, 0.1667, 0.481], ["C", 0.8333, 0.5, 0.481], ["C", 0.0, 0.8333, 0.481], ["C", 0.0, 0.3333, 0.481], ["Si", 0.1667, 0.6667, 0.4393], ["Si", 0.3333, 0.0, 0.4393], ["Si", 0.1667, 0.1667, 0.4393], ["Si", 0.3333, 0.5, 0.4393], ["Si", 0.5, 0.8333, 0.4393], ["Si", 0.5, 0.3333, 0.4393], ["Si", 0.6667, 0.6667, 0.4393], ["Si", 0.8333, 0.0, 0.4393], ["Si", 0.6667, 0.1667, 0.4393], ["Si", 0.8333, 0.5, 0.4393], ["Si", 0.0, 0.8333, 0.4393], ["Si", 0.0, 0.3333, 0.4393], ["C", 1.0, 0.5, 0.4255], ["C", 0.1667, 0.8333, 0.4255], ["C", 0.0, 0.0, 0.4255], ["C", 0.1667, 0.3333, 0.4255], ["C", 0.3333, 0.6667, 0.4255], ["C", 0.3333, 0.1667, 0.4255], ["C", 0.5, 0.5, 0.4255], ["C", 0.6667, 0.8333, 0.4255], ["C", 0.5, 1.0, 0.4255], ["C", 0.6667, 0.3333, 0.4255], ["C", 0.8333, 0.6667, 0.4255], ["C", 0.8333, 0.1667, 0.4255], ["Si", 1.0, 0.5, 0.3835], ["Si", 0.1667, 0.8333, 0.3835], ["Si", 0.0, 0.0, 0.3835], ["Si", 0.1667, 0.3333, 0.3835], ["Si", 0.3333, 0.6667, 0.3835], ["Si", 0.3333, 0.1667, 0.3835], ["Si", 0.5, 0.5, 0.3835], ["Si", 0.6667, 0.8333, 0.3835], ["Si", 0.5, 1.0, 0.3835], ["Si", 0.6667, 0.3333, 0.3835], ["Si", 0.8333, 0.6667, 0.3835], ["Si", 0.8333, 0.1667, 0.3835], ["C", 0.1667, 0.6667, 0.3696], ["C", 0.3333, 0.0, 0.3696], ["C", 0.1667, 0.1667, 0.3696], ["C", 0.3333, 0.5, 0.3696], ["C", 0.5, 0.8333, 0.3696], ["C", 0.5, 0.3333, 0.3696], ["C", 0.6667, 0.6667, 0.3696], ["C", 0.8333, 0.0, 0.3696], ["C", 0.6667, 0.1667, 0.3696], ["C", 0.8333, 0.5, 0.3696], ["C", 0.0, 0.8333, 0.3696], ["C", 0.0, 0.3333, 0.3696], ["H", 0.1667, 0.6667, 0.3459], ["H", 0.3333, 0.0, 0.3459], ["H", 0.1667, 0.1667, 0.3459], ["H", 0.3333, 0.5, 0.3459], ["H", 0.5, 0.8333, 0.3459], ["H", 0.5, 0.3333, 0.3459], ["H", 0.6667, 0.6667, 0.3459], ["H", 0.8333, 0.0, 0.3459], ["H", 0.6667, 0.1667, 0.3459], ["H", 0.8333, 0.5, 0.3459], ["H", 0.0, 0.8333, 0.3459], ["H", 0.0, 0.3333, 0.3459], ["Si", 0.9949, 0.4996, 0.9979], ["Si", 0.1673, 0.8345, 0.9999], ["Si", 0.9982, 0.997, 0.0011], ["Si", 0.1619, 0.3295, 0.9987], ["Si", 0.3354, 0.662, 0.9987], ["Si", 0.3287, 0.1642, 0.0028], ["Si", 0.4974, 0.4945, 0.0015], ["Si", 0.6667, 0.8323, 0.9976], ["Si", 0.4922, 0.9962, 0.0003], ["Si", 0.6635, 0.3341, 0.0009], ["Si", 0.8347, 0.6654, 0.9997], ["Si", 0.8317, 0.1651, 0.001], ["C", 0.1663, 0.6649, 0.0118], ["C", 0.33, 0.9985, 0.0153], ["C", 0.1633, 0.1653, 0.0145], ["C", 0.33, 0.4951, 0.0136], ["C", 0.4995, 0.832, 0.0127], ["C", 0.4974, 0.3296, 0.0154], ["C", 0.666, 0.6653, 0.0128], ["C", 0.8312, 0.9976, 0.014], ["C", 0.6632, 0.1649, 0.0129], ["C", 0.8313, 0.4983, 0.0141], ["C", 0.9996, 0.8317, 0.0138], ["C", 0.9982, 0.3347, 0.0132], ["Si", 0.1665, 0.666, 0.0547], ["Si", 0.3325, 0.9993, 0.0563], ["Si", 0.1658, 0.1667, 0.056], ["Si", 0.332, 0.4988, 0.0554], ["Si", 0.5002, 0.8329, 0.055], ["Si", 0.4998, 0.3327, 0.0565], ["Si", 0.6668, 0.6669, 0.0551], ["Si", 0.8325, 0.999, 0.0556], ["Si", 0.666, 0.1663, 0.0554], ["Si", 0.8332, 0.4996, 0.0557], ["Si", 1.0, 0.833, 0.0557], ["Si", 0.0001, 0.3343, 0.0552], ["C", 0.1667, 0.5, 0.0695], ["C", 0.3333, 0.8333, 0.0695], ["C", 0.1667, 1.0, 0.0695], ["C", 0.3333, 0.3333, 0.0695], ["C", 0.5, 0.6667, 0.0695], ["C", 0.5, 0.1667, 0.0695], ["C", 0.6667, 0.5, 0.0695], ["C", 0.8333, 0.8333, 0.0695], ["C", 0.6667, 1.0, 0.0695], ["C", 0.8333, 0.3333, 0.0695], ["C", 0.0, 0.6667, 0.0695], ["C", 0.0, 0.1667, 0.0695], ["Si", 0.1667, 0.5, 0.1114], ["Si", 0.3333, 0.8333, 0.1114], ["Si", 0.1667, 1.0, 0.1114], ["Si", 0.3333, 0.3333, 0.1114], ["Si", 0.5, 0.6667, 0.1114], ["Si", 0.5, 0.1667, 0.1114], ["Si", 0.6667, 0.5, 0.1114], ["Si", 0.8333, 0.8333, 0.1114], ["Si", 0.6667, 1.0, 0.1114], ["Si", 0.8333, 0.3333, 0.1114], ["Si", 0.0, 0.6667, 0.1114], ["Si", 0.0, 0.1667, 0.1114], ["C", 0.1667, 0.6667, 0.1254], ["C", 0.3333, 0.0, 0.1254], ["C", 0.1667, 0.1667, 0.1254], ["C", 0.3333, 0.5, 0.1254], ["C", 0.5, 0.8333, 0.1254], ["C", 0.5, 0.3333, 0.1254], ["C", 0.6667, 0.6667, 0.1254], ["C", 0.8333, 0.0, 0.1254], ["C", 0.6667, 0.1667, 0.1254], ["C", 0.8333, 0.5, 0.1254], ["C", 0.0, 0.8333, 0.1254], ["C", 0.0, 0.3333, 0.1254], ["Si", 0.1667, 0.6667, 0.1672], ["Si", 0.3333, 0.0, 0.1672], ["Si", 0.1667, 0.1667, 0.1672], ["Si", 0.3333, 0.5, 0.1672], ["Si", 0.5, 0.8333, 0.1672], ["Si", 0.5, 0.3333, 0.1672], ["Si", 0.6667, 0.6667, 0.1672], ["Si", 0.8333, 0.0, 0.1672], ["Si", 0.6667, 0.1667, 0.1672], ["Si", 0.8333, 0.5, 0.1672], ["Si", 0.0, 0.8333, 0.1672], ["Si", 0.0, 0.3333, 0.1672], ["C", 1.0, 0.5, 0.181], ["C", 0.1667, 0.8333, 0.181], ["C", 0.0, 0.0, 0.181], ["C", 0.1667, 0.3333, 0.181], ["C", 0.3333, 0.6667, 0.181], ["C", 0.3333, 0.1667, 0.181], ["C", 0.5, 0.5, 0.181], ["C", 0.6667, 0.8333, 0.181], ["C", 0.5, 1.0, 0.181], ["C", 0.6667, 0.3333, 0.181], ["C", 0.8333, 0.6667, 0.181], ["C", 0.8333, 0.1667, 0.181], ["Si", 1.0, 0.5, 0.2229], ["Si", 0.1667, 0.8333, 0.2229], ["Si", 0.0, 0.0, 0.2229], ["Si", 0.1667, 0.3333, 0.2229], ["Si", 0.3333, 0.6667, 0.2229], ["Si", 0.3333, 0.1667, 0.2229], ["Si", 0.5, 0.5, 0.2229], ["Si", 0.6667, 0.8333, 0.2229], ["Si", 0.5, 1.0, 0.2229], ["Si", 0.6667, 0.3333, 0.2229], ["Si", 0.8333, 0.6667, 0.2229], ["Si", 0.8333, 0.1667, 0.2229], ["C", 0.1667, 0.6667, 0.2368], ["C", 0.3333, 0.0, 0.2368], ["C", 0.1667, 0.1667, 0.2368], ["C", 0.3333, 0.5, 0.2368], ["C", 0.5, 0.8333, 0.2368], ["C", 0.5, 0.3333, 0.2368], ["C", 0.6667, 0.6667, 0.2368], ["C", 0.8333, 0.0, 0.2368], ["C", 0.6667, 0.1667, 0.2368], ["C", 0.8333, 0.5, 0.2368], ["C", 0.0, 0.8333, 0.2368], ["C", 0.0, 0.3333, 0.2368], ["H", 0.1667, 0.6667, 0.2605], ["H", 0.3333, 0.0, 0.2605], ["H", 0.1667, 0.1667, 0.2605], ["H", 0.3333, 0.5, 0.2605], ["H", 0.5, 0.8333, 0.2605], ["H", 0.5, 0.3333, 0.2605], ["H", 0.6667, 0.6667, 0.2605], ["H", 0.8333, 0.0, 0.2605], ["H", 0.6667, 0.1667, 0.2605], ["H", 0.8333, 0.5, 0.2605], ["H", 0.0, 0.8333, 0.2605], ["H", 0.0, 0.3333, 0.2605], ["O", 0.0037, 0.6078, 0.7582], ["Al", 0.3271, 0.0199, 0.9435], ["O", 0.2013, 0.9449, 0.9119], ["O", 0.4608, 0.2818, 0.792], ["O", 0.0437, 0.6179, 0.8898], ["La", 0.5972, 0.3433, 0.8822], ["O", 0.6188, 0.8263, 0.8088], ["O", 0.1831, 0.8557, 0.9635], ["O", 0.6544, 0.8146, 0.6435], ["La", 0.0612, 0.3768, 0.8059], ["O", 0.9267, 0.2466, 0.7616], ["O", 0.8807, 0.7354, 0.7969], ["La", 0.3359, 0.9117, 0.6799], ["O", 0.3212, 0.5284, 0.6897], ["Al", 0.989, 0.6814, 0.8575], ["O", 0.6091, 0.1754, 0.7584], ["O", 0.6083, 0.6554, 0.6993], ["Al", 0.5138, 0.0433, 0.8478], ["Al", 0.4731, 0.3156, 0.9451], ["O", 0.0241, 0.181, 0.7075], ["O", 0.8967, 0.6151, 0.696], ["O", 0.241, 0.919, 0.794], ["La", 0.8069, 0.3676, 0.7352], ["O", 0.896, 0.7812, 0.8673], ["Al", 0.6764, 0.1886, 0.656], ["O", 0.418, 0.376, 0.9127], ["O", 0.4362, 0.3005, 0.7102], ["La", 0.5303, 0.6366, 0.9275], ["O", 0.1025, 0.0874, 0.763], ["La", 0.33, 0.0603, 0.749], ["O", 0.4399, 0.8624, 0.9099], ["O", 0.8387, 0.1606, 0.9646], ["Al", 0.0666, 0.2173, 0.7454], ["O", 0.4817, 0.5447, 0.7973], ["Al", 0.9209, 0.4316, 0.8807], ["O", 0.4913, 0.4696, 0.9657], ["O", 0.3315, 0.1649, 0.9659], ["La", 0.8488, 0.0605, 0.8638], ["O", 0.2242, 0.3092, 0.8228], ["O", 0.1987, 0.9993, 0.7044], ["O", 0.1459, 0.8108, 0.6429], ["Al", 0.5901, 0.787, 0.7206], ["O", 0.8202, 0.1684, 0.6419], ["Al", 0.6148, 0.2585, 0.7928], ["O", 0.6067, 0.1221, 0.8155], ["La", 0.7231, 0.0296, 0.7784], ["O", 0.483, 0.7105, 0.7521], ["La", 0.4633, 0.4623, 0.7446], ["La", 0.2093, 0.6865, 0.928], ["Al", 0.8111, 0.4888, 0.9421], ["O", 0.6563, 0.1042, 0.8741], ["O", 0.9251, 0.0797, 0.9137], ["O", 0.1573, 0.8519, 0.8499], ["La", 0.6899, 0.6801, 0.8364], ["O", 0.5252, 0.8361, 0.6902], ["O", 0.4031, 0.8495, 0.8457], ["Al", 0.1921, 0.5265, 0.6631], ["O", 0.4682, 0.9967, 0.9644], ["O", 0.8231, 0.4913, 0.8572], ["La", 0.8281, 0.008, 0.6787], ["O", 0.9976, 0.0166, 0.6451], ["O", 0.1657, 0.3622, 0.6432], ["O", 0.5015, 0.5183, 0.6441], ["O", 0.8519, 0.6624, 0.9637], ["O", 0.978, 0.5063, 0.9614], ["Al", 0.2385, 0.787, 0.8192], ["Al", 0.4601, 0.6947, 0.7915], ["O", 0.6982, 0.226, 0.6929], ["La", 0.6517, 0.4742, 0.6793], ["O", 0.3453, 0.6488, 0.9628], ["O", 0.3451, 0.16, 0.6434], ["O", 0.3426, 0.8707, 0.7309], ["O", 0.998, 0.0027, 0.9645], ["O", 0.7901, 0.41, 0.7931], ["Al", 0.0051, 0.6516, 0.6632], ["O", 0.9124, 0.1021, 0.8152], ["Al", 0.9228, 0.5947, 0.7936], ["O", 0.4799, 0.1713, 0.9234], ["Al", 0.9863, 0.1503, 0.9489], ["O", 0.6741, 0.3349, 0.6398], ["O", 0.7259, 0.5622, 0.9168], ["Al", 0.2294, 0.003, 0.8742], ["O", 0.3352, 0.5967, 0.8899], ["La", 0.0901, 0.008, 0.8121], ["O", 0.3432, 0.6707, 0.642], ["O", 0.4048, 0.1141, 0.8598], ["Al", 0.4512, 0.7787, 0.8769], ["Al", 0.4923, 0.6704, 0.6674], ["O", 0.5255, 0.0272, 0.642], ["O", 0.85, 0.6496, 0.6426], ["La", 0.9319, 0.8335, 0.9214], ["La", 0.2305, 0.2171, 0.6792], ["O", 0.7081, 0.5267, 0.7405], ["O", 0.0, 0.3359, 0.8644], ["O", 0.2094, 0.3951, 0.7555], ["O", 0.6702, 0.8298, 0.9613], ["La", 0.6508, 0.0822, 0.9269], ["O", 0.8106, 0.3608, 0.913], ["O", 0.6568, 0.3493, 0.9639], ["O", 0.1503, 0.6438, 0.6863], ["O", 0.14, 0.3059, 0.9625], ["La", 0.8991, 0.7539, 0.7363], ["La", 0.225, 0.6322, 0.7364], ["O", 0.6279, 0.7986, 0.8767], ["O", 0.4909, 0.4399, 0.8501], ["O", 0.018, 0.5083, 0.6423], ["O", 0.0498, 0.6246, 0.8224], ["La", 0.2408, 0.3444, 0.8771], ["Al", 0.4076, 0.3785, 0.8153], ["O", 0.1295, 0.0913, 0.8664], ["O", 0.2876, 0.6682, 0.7978], ["O", 0.7658, 0.9102, 0.7323]]}, "definitions": "The barrier for holes is the channel's valence edge less the insulator's, and that for electrons is the insulator's conduction edge less the channel's. By our own rule, the glass's valence edge passes over one filled level for every 20 anions, which in oxides usually puts it 0.2 to 0.7 eV under the highest, and with nitrogen can put it further. Its conduction edge passes over up to as many empty levels that are spread over fewer than ten atoms.", "notes_on_the_results": {"known_limit": "Against 12 measured cases on GaN and SiC, ten of this method's conduction edges were within about 0.8 eV, as often high as low. MgO's was about 3 eV too low, and that of an oxide of Al and Ti 1.5 eV too high. So a change in the barrier for electrons between insulators was no better than predicting none. "}, "run_times": ["r²SCAN and HSE06 on the channel's crystal (8 atoms): 8 s on 16 vCPUs (Intel Xeon).", "melt, quench and vibrations of the glass with PET-MAD, 6 runs (105 atoms): 854 to 948 s each on 4 vCPUs (Intel Xeon).", "r²SCAN relaxation of the glass in the DFT code, 6 runs (105 atoms): 147 to 746 s each on 16 vCPUs (AMD EPYC, Intel Xeon).", "levels of the glass in the DFT code, once with HSE06 and twice with dielectric-dependent PBE0, 6 runs (105 atoms): 318 to 396 s each on 16 vCPUs (AMD EPYC, Intel Xeon).", "melt and quench of the insulator on the channel with PET-MAD, 10 runs (280 atoms): 1,073 to 2,052 s each on 16 vCPUs (AMD EPYC, Intel Xeon).", "r²SCAN relaxation of the stack in the DFT code, 10 runs (376 atoms): 181 to 873 s each on 16 vCPUs (AMD EPYC, Intel Xeon)."]}